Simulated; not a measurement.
{"formula": "Mg2GaSi", "space_group": "P2_1/m", "property": "orbital make-up of the electronic states", "method": {"name": "r²SCAN, with Löwdin's projections of the states", "program": "our DFT code", "known_error": "In our tests on 61 crystals, our DFT code and VASP agreed within 0.05 eV on a centre and 1 point on a share nine times in ten, but another choice of orbitals often changes a share by 10 to 60% of itself, and typically moves a centre by 0.1 eV, or by 0.3 for an early metal's d and 0.7 for a metal's p."}, "notes": ["Our DFT code projects the states on free atoms' orbitals, made orthogonal by Löwdin's method, and our own script averages over energy, so counts and shares are approximate.", "A shell's centre is the mean energy of the middle 80% of its filled states, over all its element's atoms, and its marks are the means around their 10% and 90% points. Its count includes its share of the bonds, so a formally empty shell has one too.", "Energies are from the Fermi level, and states are counted down to −17 eV. A shell may have gaps between its marks, so its centre is a mean and needn't be a level. Weight in a distant band can pull a mark far out, and the centre too.", "Densities of states are of both spins, and are converged to about 5%, except beside narrow peaks and in dips. Those at the Fermi level are averaged over about 0.1 eV, so beside a steep edge they take in its tail.", "The rest of the states lies in shells that aren't named, such as most elements' outer s, or in no orbital, as between the atoms. Most metals' empty p shells aren't projected on, so their neighbours' counts and shares take in part of that weight."], "structure": {"cell": {"a": 5.194, "b": 3.915, "c": 7.784, "beta": 104.09}, "sites": [["Mg", "2e", 0.2008, 0.25, 0.4293], ["Mg", "2e", 0.7113, 0.25, 0.9317], ["Ga", "2e", 0.6263, 0.25, 0.2895], ["Si", "2e", 0.1387, 0.25, 0.7896]], "relaxed_in": "r²SCAN", "starting_structure": "a calculated one from the Alexandria database"}, "values": {"filled_shells": {"Ga 4s": {"electrons_per_atom": 1.4, "centre_eV": -6.85, "lower_mark_eV": -10.4, "upper_mark_eV": -2.3}, "Ga 4p": {"electrons_per_atom": 3.1, "centre_eV": -3.32, "lower_mark_eV": -8.0, "upper_mark_eV": -0.8}, "Si 3p": {"electrons_per_atom": 3.7, "centre_eV": -3.39, "lower_mark_eV": -6.8, "upper_mark_eV": -1.2}}, "states_at_the_fermi_level_per_eV_per_atom": 0.19, "mean_states_per_eV_per_atom_in_ranges_from_the_fermi_level": {"−1.5 to 0 eV": 0.24, "−0.3 to 0 eV": 0.2, "0 to 0.3 eV": 0.19, "0 to 1.5 eV": 0.32}, "shares_at_the_fermi_level_percent": {"Ga 4p": 39, "Si 3p": 34, "Ga 4s": 6, "the rest": 21}, "states_at_the_fermi_level_per_eV_per_atom_of_its_element": {"Ga 4s": 0.045, "Ga 4p": 0.29, "Si 3p": 0.26}}, "ground_state": {"method": "r²SCAN", "program": "our DFT code", "energy_above_hull_meV_per_atom": 54, "magnetic_order": "none"}, "notes_on_the_results": {"notes": ["Within 1.5 eV of the Fermi level the density of states, per eV and atom and averaged over about 0.1 eV, is highest (0.44) at +1.35 eV. Within 1.5 eV of the Fermi level it is lowest (0.18) at +0.05 eV.", "The remaining notes are on the crystal's structure and ground state.", "Another structure of this formula, one built by analogy with a form of Ca₂GaSi, in space group Amm2, lies 7 meV per atom below the crystal."]}, "run_times": {"this_property": ["Our DFT code, r²SCAN single point with density of states (8 atoms, 315 k-points, 1,989-point k-mesh for the density of states): 36 s on 16 vCPUs (Intel Xeon)."]}}